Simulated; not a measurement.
{"formula": "Ti5Ir4Cu", "space_group": "P4/mmm", "property": "orbital make-up of the electronic states", "method": {"name": "r²SCAN, with Löwdin's projections of the states", "program": "our DFT code", "known_error": "In our tests on 61 crystals, our DFT code and VASP agreed within 0.05 eV on a centre and 1 point on a share nine times in ten, but another choice of orbitals often changes a share by 10 to 60% of itself, and typically moves a centre by 0.1 eV, or by 0.3 for an early metal's d and 0.7 for a metal's p."}, "notes": ["Our DFT code projects the states on free atoms' orbitals, made orthogonal by Löwdin's method, and our own script averages over energy, so counts and shares are approximate.", "A shell's centre is the mean energy of the middle 80% of its filled states, over all its element's atoms, and its marks are the means around their 10% and 90% points. Its count includes its share of the bonds, so a formally empty shell has one too.", "Energies are from the Fermi level, and states are counted down to −12 eV, or −17 for Ti 3d. A shell may have gaps between its marks, so its centre is a mean and needn't be a level. Weight in a distant band can pull a mark far out, and the centre too.", "Densities of states are of both spins, and are converged to about 5%, except beside narrow peaks and in dips. Those at the Fermi level are averaged over about 0.1 eV, so beside a steep edge they take in its tail.", "The rest of the states lies in shells that aren't named, such as most elements' outer s, or in no orbital, as between the atoms. Most metals' empty p shells aren't projected on, so their neighbours' counts and shares take in part of that weight.", "These states are calculated without spin–orbit coupling, which would split Ir 5d."], "caution": "The crystal's structure or ground state is in some doubt; see the notes after the results.", "structure": {"cell": {"a": 3.136, "c": 15.041}, "sites": [["Ti", "1a", 0, 0, 0], ["Ti", "2g", 0, 0, 0.2006], ["Ti", "2g", 0, 0, 0.4023], ["Ir", "2h", 0.5, 0.5, 0.0991], ["Ir", "2h", 0.5, 0.5, 0.2996], ["Cu", "1d", 0.5, 0.5, 0.5]], "relaxed_in": "r²SCAN", "starting_structure": "a calculated one from the Alexandria database"}, "values": {"filled_shells": {"Ti 3d": {"electrons_per_atom": 2.9, "centre_eV": -2.91, "lower_mark_eV": -5.5, "upper_mark_eV": -0.3}, "Ir 5d": {"electrons_per_atom": 8.0, "centre_eV": -3.97, "lower_mark_eV": -5.6, "upper_mark_eV": -2.0}, "Cu 3d": {"electrons_per_atom": 9.6, "centre_eV": -3.36, "lower_mark_eV": -4.2, "upper_mark_eV": -2.3}}, "states_at_the_fermi_level_per_eV_per_atom": 0.99, "mean_states_per_eV_per_atom_in_ranges_from_the_fermi_level": {"−1.5 to 0 eV": 0.52, "−0.3 to 0 eV": 0.97, "0 to 0.3 eV": 1.18, "0 to 1.5 eV": 1.61}, "shares_at_the_fermi_level_percent": {"Ti 3d": 54, "Ir 5d": 33, "Cu 3d": 2, "the rest": 11}, "states_at_the_fermi_level_per_eV_per_atom_of_its_element": {"Ti 3d": 1.07, "Ir 5d": 0.82, "Cu 3d": 0.16}}, "ground_state": {"method": "r²SCAN", "program": "our DFT code", "energy_above_hull_meV_per_atom": 88, "magnetic_order": "none"}, "notes_on_the_results": {"notes": ["Within 1.5 eV of the Fermi level the density of states, per eV and atom and averaged over about 0.1 eV, is highest (1.93) at +1.20 eV. Within 1.5 eV of the Fermi level it is lowest (0.21) at −1.45 eV.", "The remaining notes are on the crystal's structure and ground state.", "Started from a learned potential's guess instead, DFT relaxes the crystal into another form, with space group P4/mmm and 14.77 Å³ per atom, which is 45 meV per atom lower, and which the energy above the hull doesn't count."]}, "run_times": {"this_property": ["Our DFT code, r²SCAN single point with density of states (10 atoms, 363 k-points, 2,205-point k-mesh for the density of states): 10 s on 16 vCPUs (AMD EPYC)."]}}